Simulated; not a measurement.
{"material": "amorphous Ge₁₅Te₅₀Se₃₅", "nominal_atomic_percent": {"Ge": 15.0, "Se": 35.0, "Te": 50.0}, "how_its_cells_were_made": "A learned potential (a NEP) cooled 6 melts of about 100 atoms (starting temperature 1200 K) at 0.7 K/ps, under 0.3 GPa, and another, PET-MAD, annealed them. VASP, in r²SCAN+rVV10 without spin, then relaxed each glass's atoms and volume at 0 K. The melts were cooled under a load, which was chosen to bring six trial glasses near their measured densities. So fast a quench leaves more disorder than a real glass has, and the composition may really crystallise or unmix.", "cell": "Number 2 of 5. One cell's values scatter about the glass's.", "atoms_in_the_cell": {"Ge": 15, "Se": 35, "Te": 50}, "structure": {"method": "A learned potential's quench, last relaxed in r²SCAN+rVV10 by our DFT code.", "cubic_cell_side_angstrom": 15.116, "positions_angstrom": {"Ge": [[5.37, 7.31, 10.19], [14.51, 0.7, 4.23], [2.45, 13.6, 2.51], [6.21, 8.77, 4.68], [1.84, 14.2, 11.54], [4.82, 0.59, 12.92], [8.27, 10.55, 3.24], [10.87, 11.01, 13.55], [11.69, 9.69, 1.6], [4.23, 14.56, 5.52], [8.62, 5.32, 0.39], [5.23, 4.1, 11.88], [4.74, 2.94, 5.85], [3.46, 4.88, 8.71], [1.09, 12.68, 5.88]], "Se": [[5.34, 3.59, 8.05], [6.91, 8.81, 2.37], [1.01, 12.06, 3.59], [10.12, 9.26, 14.98], [11.36, 12.96, 14.83], [6.87, 9.11, 9.76], [6.82, 5.47, 10.75], [6.73, 1.86, 5.08], [9.55, 5.66, 13.31], [12.79, 10.27, 12.37], [3.28, 12.84, 6.84], [7.09, 6.8, 5.73], [6.51, 6.35, 14.96], [2.91, 1.4, 5.77], [0.75, 14.0, 9.48], [6.34, 15.08, 6.46], [4.1, 7.73, 12.19], [3.06, 4.61, 11.07], [9.41, 6.58, 2.28], [3.89, 7.18, 8.32], [4.15, 4.66, 4.36], [0.41, 12.81, 12.85], [2.92, 1.76, 13.77], [9.16, 11.38, 11.92], [8.29, 14.63, 13.94], [7.8, 12.42, 1.93], [10.55, 10.08, 3.67], [12.68, 14.56, 3.46], [7.39, 10.7, 5.47], [0.2, 4.0, 13.84], [4.17, 13.72, 11.74], [6.04, 1.91, 11.36], [4.65, 13.8, 3.32], [1.68, 1.45, 11.78], [0.15, 14.89, 6.27]], "Te": [[13.31, 4.27, 0.39], [0.47, 8.17, 11.4], [1.33, 10.35, 0.04], [5.07, 4.31, 14.5], [13.55, 7.29, 6.45], [9.26, 13.7, 5.74], [14.0, 1.82, 9.36], [13.45, 6.89, 10.38], [10.79, 1.66, 12.24], [11.67, 12.27, 6.24], [1.59, 5.99, 14.76], [1.35, 4.22, 7.36], [9.4, 14.11, 3.02], [2.68, 7.61, 3.01], [12.17, 3.83, 8.73], [11.61, 4.28, 12.83], [7.26, 12.32, 13.29], [8.4, 2.8, 1.02], [5.41, 10.59, 8.31], [10.59, 8.47, 6.81], [9.91, 6.69, 8.82], [1.38, 0.95, 2.36], [11.1, 8.41, 10.79], [11.48, 5.23, 2.92], [8.47, 1.86, 8.94], [12.59, 14.39, 7.98], [14.15, 12.27, 10.68], [0.07, 4.49, 2.65], [13.92, 3.2, 4.75], [14.77, 7.85, 14.09], [12.52, 1.22, 1.53], [11.11, 10.58, 8.65], [2.83, 12.8, 0.12], [3.48, 8.72, 0.62], [6.59, 5.22, 3.82], [1.24, 6.62, 6.05], [3.7, 9.38, 4.84], [6.1, 15.1, 15.11], [3.12, 10.85, 9.99], [8.55, 14.25, 9.22], [14.16, 9.31, 4.73], [4.38, 10.26, 12.31], [13.48, 1.36, 12.11], [13.35, 7.78, 2.18], [11.13, 13.68, 10.22], [14.78, 0.09, 0.3], [13.22, 11.7, 0.92], [10.0, 2.77, 3.27], [10.31, 2.65, 7.08], [15.05, 10.86, 7.19]]}}, "density": {"method": "The volume that VASP's r²SCAN+rVV10 gave after the learned potential's quench.", "known_error": "It was about 4% under the measured density in 32 chalcogenide glasses and films.", "g_per_cm3": 4.92}, "thermal_conductivity": {"method": "Calculated by the harmonic theory of Allen and Feldman, in r²SCAN+rVV10 without spin, by our plane-wave PAW DFT code. That relaxed the cell's atoms again at its volume, to 0.003 eV/Å, and found its force constants by perturbation theory, at 300 eV and Γ. They were interpolated to 4×4×4 wavevectors, with the long-ranged forces of the Born charges. A mode's diffusivity sums its couplings to the others by the heat flux, and we gave that sum's delta function a Gaussian's standard deviation of 0.31 meV, which is four spacings of the lower half of the modes. The modes have Bose–Einstein statistics, and the structure is frozen at every temperature. Anharmonicity, the long free paths of sound waves, any electrons' heat and a film's interfaces are left out.", "known_error": "It usually reads low, and it failed its check on changes. For about 35 chalcogenide glasses and films at room temperature, it gave a median of about 0.75 of the measured value, and 0.6 to 1.15 for eight in ten. Most bulk selenides read about 0.7, as did Ge₂Sb₂Te₅, the best-measured film, while one laboratory's films and two Te-rich glasses mostly read high. It followed the changes among bulk Ge–Ga–Se glasses, but among like tellurides it did worse than assuming none. Other temperatures are unchecked, and many such glasses soften or crystallise below 600 K.", "at_300_k_w_per_m_k": 0.111, "along_x_y_and_z_at_300_k_w_per_m_k": [0.107, 0.125, 0.102], "by_temperature_w_per_m_k": {"100 K": 0.105, "150 K": 0.109, "200 K": 0.11, "250 K": 0.111, "300 K": 0.111, "400 K": 0.112, "500 K": 0.112, "600 K": 0.112}}, "dielectric_response": {"method": "Perturbation theory in r²SCAN+rVV10 by our DFT code, on one shifted k-point, with the ions' part from the harmonic modes at Γ. One soft mode can dominate that part in a cell.", "known_error": "These weren't checked against measurements, and defect levels in a quenched cell's gap can inflate them. In 99 chalcogenide cells the electronic constant was a median 6% above that of a method in VASP, and the static one 9%.", "electronic_dielectric_constant": 10.3, "static_dielectric_constant": 17.1, "mean_born_charges_e": {"Ge": 2.48, "Se": -1.29, "Te": 0.16}}, "notes_on_the_results": {"remarks": ["One melt gave no relaxation. The relaxation stalled."]}, "run_times": ["r²SCAN+rVV10 relaxation, perturbation theory with a field and Allen–Feldman sums in our DFT code (100 atoms): 2,438 s on 16 vCPUs (AMD EPYC)."]}